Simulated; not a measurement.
{"fragment": "H", "formula": "H", "covered_by": "Cl*, 10 in the cell, or 6.3 a nm²", "face": "PtSi(011)", "about": "Part of a network of reactions for the thermal atomic layer deposition of PtSi on itself. The slab was cut from the crystal at rev-vdW-DF2's lattice (a = 5.657, b = 3.626, c = 5.967 Å), and is 8.2 Å thick, with its lowest 50% of atoms held and Si outermost. In rev-vdW-DF2 it had the lowest surface energy of 37 endings of 9 low-index faces that aren't polar, each in its smallest cell, at chemical potentials midway between those of the film's equilibria with its two neighbouring solids. In rev-vdW-DF2's tests of this slab with Cl, CO and an adatom, a finer k-mesh than the energies' moved an energy of adsorption by up to 0.02 eV (1.4%), and more held layers by 0.11 eV (9.7%), where the percentages are of those energies' mean size.", "method": "Plane-wave PAW DFT in our DFT code. rev-vdW-DF2 made the structures and vibrations, from starts that learned potentials proposed, and r²SCAN+rVV10, optB88-vdW and RPBE are single points on those structures. optB88-vdW is close kin to rev-vdW-DF2, so their agreement shows little. RPBE has no dispersion, so it binds large fragments too weakly, to the slab and to each other. A star marks what is adsorbed. Energies are electronic, with no zero-point energy unless they say so. PET-MAD ran with D3 dispersion. The slab is Pt48Si48, with its lowest 48 atoms held, in a cell of 1.58 nm² by 25 Å, with a dipole correction. Its k-mesh is 2×2 shifted for structures and 2×2 shifted for energies, which are extrapolated from a Gaussian smearing of 0.2 eV. Each energy had a search for lower electronic states. rev-vdW-DF2's also tested for a magnet, and the other methods have spin only where it found one. In a bond or a structure the slab's atoms are marked (s) and the layer's (l), and z is from the slab's highest atom under the layer alone. Atoms count as bonded within 1.22 times the sum of their covalent radii plus 0.1 Å, and hollows of different stacking aren't told apart. Wavenumbers are with the slab held still, so by the reduced mass the stretch of a bond to one of its atoms is too low, by up to about half where that atom is much the lighter. The layer is held still too, so the stretch of a heavy atom's bond to one of its light atoms can be several times too low. The layer's copies are spectators, and whatever the equation names is added to them. Every structure has that same count, which stay whole on the slab but are arranged anew, and its energy is taken against the layer alone, as its own search arranged it, which needn't be the lowest way. What is added can squeeze the spectators into the rest of a small cell, which can cost more than on a wide face at this coverage. Only a metal atom that is added, bare or in a complex, may bond to spectators, and not if one of its ligands is their like. Any other bond to one counts as another species, and so as another step. Whether such a layer would form, or last at a process's temperature, isn't tested here.", "the_layer_alone_in_rev-vdW-DF2": {"copies_by_their_bonds": {"Cl to 1 Si": 8, "Cl to 1 Pt and 1 Si": 2}}, "known_errors": ["Against 9 binding energies of H, O and small molecules on Ru, Rh and Ir, derived from measurements, the mean absolute error was 0.33 eV (29% of the mean size) in rev-vdW-DF2, 0.49 (43%) in r²SCAN+rVV10, 0.33 (29%) in optB88-vdW and 0.29 (25%) in RPBE. In rev-vdW-DF2, all of them were too strong. RPBE's error is mostly that of NH₃ and two alkanes, which it binds too weakly or not at all. In rev-vdW-DF2, 7 differences between them of over 0.2 eV (0.61 on average) were 25% off, and 100% had the right sign. So rev-vdW-DF2 missed our pass mark (0.2 eV and 25%, with differences under 50% off and 85% right in sign). Trends between faces are barely tested. No measured case had a halogen, a precursor or a large ligand, or was on Mo or a compound.", "That check is of clean faces. Among spectators only two values were checked, water's binding among O on Ru and CO's barrier to burning among O on Rh (with 0.44 of a layer, against the measured 0.5), and the mean absolute error was 0.18 eV (20% of the mean size) in rev-vdW-DF2, 0.33 (37%) in r²SCAN+rVV10, 0.18 (21%) in optB88-vdW and 0.27 (30%) in RPBE. These are too few for a pass.", "A lower arrangement may exist. A fragment that is no step's reactant has seldom had such a start.", "Of 161 random states and tops on covered faces, a search twice as long from another seed found one lower by over 0.1 eV for 29 (18%), by 1.12 eV at most, and only a higher one for 25. It found one for 1 of the 2 that had none.", "In 14 random cases with no spin in the narrower cells, VASP's r²SCAN+rVV10 gave the saddles' heights over their two ends within 0.008 eV of this program's on average (1.0% of their mean size), and 0.04 eV at worst."], "search": "The learned potential PET-MAD relaxed 116 starts, and then 64 changes to the lowest. Some were set aside, as a spectator rose out of contact with the slab (2 starts); it bonded to a spectator (2 starts). Another learned potential relaxed the lowest again. DFT relaxed 3 of the proposed structures.", "reaction": "0.5 H2(g) → H*", "its_energy_eV": {"covered": {"rev-vdW-DF2": -0.04, "r²SCAN+rVV10": -0.1, "optB88-vdW": -0.02, "RPBE": 0.11, "range": "0.21 eV, of values near zero (0.08 eV without RPBE)", "signs": "differ, but only by RPBE's"}, "clean": {"rev-vdW-DF2": -0.64, "r²SCAN+rVV10": -0.82, "optB88-vdW": -0.64, "RPBE": -0.59}}, "rise_from_the_clean_face_eV": {"rev-vdW-DF2": 0.6, "r²SCAN+rVV10": 0.72, "optB88-vdW": 0.62, "RPBE": 0.71, "range": "0.12 eV, 18% of their mean size (0.12 eV without RPBE)", "signs": "agree"}, "in_rev-vdW-DF2": {"bonded": "H to 1 Pt", "bonded_on_the_clean_face": "H to 1 Si", "bonds_to_the_slab_Å": {"H1–Pt(s)": [1.61]}, "bader_charge_e": -0.03, "work_function_eV": {"the_layer_alone": 5.53, "with_it": 5.52}, "wavenumbers_cm-1": "456 583 2053", "to_the_nearest_spectators_Å": ["H1–Cl(l) 3.09", "H1–Cl(l) 3.20", "H1–Cl(l) 3.37"], "structure_Å": "H1 0.00 0.00 0.46; Pt(s) -0.25 0.66 -0.99; Cl(l) 1.64 2.23 1.81; Cl(l) 1.82 -2.37 1.60; Cl(l) -3.12 0.59 1.57"}, "notes_on_the_results": {"doubts": ["H*, with the layer, moves an atom of the slab by about 0.88 Å, so it doesn't simply lie on the face as that was cut."]}, "run_times": ["a search for a fragment's layers with the learned potential PET-MAD (120 atoms): 2,849 s on 16 vCPUs (AMD EPYC).", "anneals by molecular dynamics, and relaxations with a learned potential, and not DFT (106 atoms): 111 s on one shared H100.", "relaxations with a learned potential, and not DFT, 2 runs (106 to 107 atoms): 1 s each on one shared H100.", "rev-vdW-DF2 relaxation of a slab in our DFT code, 8 runs (106 to 107 atoms): 89 to 165 s each on 16 vCPUs (AMD EPYC, Intel Xeon).", "rev-vdW-DF2 single point on a slab in our DFT code, with a search for lower electronic states, 3 runs (106 to 107 atoms): 44 to 606 s each on 16 vCPUs (AMD EPYC, Intel Xeon).", "a search for a fragment's poses with the learned potential PET-MAD (97 atoms): 71 s on 16 vCPUs (AMD EPYC).", "a search for a fragment's poses among spectators with the learned potential PET-MAD (107 atoms): 507 s on 16 vCPUs (Intel Xeon).", "r²SCAN+rVV10 single point on a slab in our DFT code, with a search for lower electronic states, 2 runs (106 to 107 atoms): 267 to 296 s each on 16 vCPUs (AMD EPYC, Intel Xeon).", "optB88-vdW single point on a slab in our DFT code, with a search for lower electronic states, 2 runs (106 to 107 atoms): 69 to 88 s each on 16 vCPUs (AMD EPYC, Intel Xeon).", "RPBE single point on a slab in our DFT code, with a search for lower electronic states, 2 runs (106 to 107 atoms): 37 to 41 s each on 16 vCPUs (AMD EPYC).", "rev-vdW-DF2 force constants of an adsorbate by finite differences in our DFT code (107 atoms): 142 s on 16 vCPUs (AMD EPYC)."]}